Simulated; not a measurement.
{"formula": "NaAlSiO4", "space_group": "P2_13", "property": "Seebeck coefficient against doping and temperature", "of": {"carriers": "electrons"}, "method": {"name": "Boltzmann equation at a constant relaxation time, on HSE06's bands with spin–orbit coupling, as our own script fitted them to its levels and r²SCAN's", "program": "The DFT code and BoltzTraP2 26.3.1", "known_error": "In our only tests with gaps over 1 eV in r²SCAN, on three oxides and TiCoSb, whose gaps reach 2.2 eV, it fell short of all 14 measured coefficients, typically by a third."}, "notes": ["BoltzTraP2 interpolated the bands from 24 k-points that symmetry leaves distinct, and misses further points near the edges by about 4 meV.", "Each mass is that of one parabolic band with as many electrons and the same conductivity or Seebeck coefficient.", "While one sign of carrier conducts, the coefficient depends on how the relaxation time changes with energy, and not on its length. The second set of values has scattering in proportion to the density of states, which in doped crystals missed measurements by more, nearly always falling short, and sometimes had the wrong sign.", "The highest power factor is sought among the dopings of 10¹⁷ to 10²¹ per cm³ that give the coefficient the carriers' own sign, and leave the Fermi level within 0.5 eV of the gap.", "Doping only moves the Fermi level in the static crystal's bands, which is crude at 10²¹ per cm³. Phonon drag and polarons are left out, and whether the crystal can be so doped or so heated isn't calculated.", "The remaining notes are on the crystal's structure and ground state.", "A real form can lie above another if it is made at high pressure or temperature. DFT can also misrank two forms, as r²SCAN puts rutile above anatase, and hcp Co above bcc.", "The gap in r²SCAN is typically 20 to 30% too narrow, by our tests."], "caution": "Some of these results are doubtful; see the notes after them.", "values": {"net_doping_per_cm3": [1e+18, 1e+19, 1e+20, 1e+21], "seebeck_coefficient_microvolt_per_K": {"300 K": [-409, -217, -69, null], "600 K": [-497, -302, -127, null], "900 K": [-551, -354, -170, null]}, "seebeck_coefficient_with_scattering_by_density_of_states_microvolt_per_K": {"300 K": [-361, -176, -44, null], "600 K": [-450, -256, -90, null], "900 K": [-503, -306, -129, null]}, "conductivity_over_relaxation_time_1e18_per_ohm_m_s": {"300 K": [0.054, 0.54, 5.3, null], "600 K": [0.053, 0.53, 5.2, null], "900 K": [0.052, 0.52, 5.1, null]}, "fermi_level_above_the_conduction_band_bottom_eV": {"300 K": [-0.06, 0.01, 0.15, null], "600 K": [-0.17, -0.04, 0.13, null], "900 K": [-0.3, -0.12, 0.11, null]}, "conductivity_mass_in_electron_masses": {"300 K": [0.52, 0.52, 0.54, null], "600 K": [0.53, 0.53, 0.54, null], "900 K": [0.54, 0.54, 0.55, null]}, "seebeck_mass_in_electron_masses": {"300 K": [0.52, 0.52, 0.51, null], "600 K": [0.52, 0.52, 0.52, null], "900 K": [0.52, 0.52, 0.53, null]}, "highest_power_factor_over_relaxation_time_1e10_W_per_m_K2_s": {"300 K": 3.0, "600 K": 8.3, "900 K": 16}, "doping_at_that_power_factor_per_cm3": {"300 K": 3e+19, "600 K": 1e+20, "900 K": 2e+20}, "seebeck_coefficient_at_that_power_factor_microvolt_per_K": {"300 K": -138, "600 K": -129, "900 K": -123}, "gap_of_these_bands_eV": 6.31}, "structure": {"cell": {"a": 7.335}, "sites": [["Na", "4a", 0.2732, 0.2732, 0.2732], ["Al", "4a", 0.7843, 0.7843, 0.7843], ["Si", "4a", 0.5226, 0.5226, 0.5226], ["O", "4a", 0.6486, 0.6486, 0.6486], ["O", "12b", 0.0277, 0.372, 0.8343]], "relaxed_in": "r²SCAN", "starting_structure": "a calculated one from the Materials Project"}, "ground_state": {"method": "r²SCAN", "program": "dft", "energy_above_hull_meV_per_atom": 18, "magnetic_order": "none"}, "notes_on_the_results": {"notes": ["The bands are r²SCAN's, corrected by a fit to HSE06's own levels at 27 k-points. Near the edges the fit misses a point that is left out of it by about 1 meV, on average.", "The bands have a gap of 6.31 eV, against a gap of 5.18 eV in r²SCAN with spin–orbit coupling.", "Within 0.3 eV of their bottom, the conduction bands have minima at Γ (one valley).", "A null Seebeck coefficient at one doping is where the Fermi level would lie over 0.5 eV beyond the gap, which wasn't calculated.", "The remaining notes are on the crystal's structure and ground state.", "The crystal lies 18 meV per atom above another structure of this formula, a measured one (COD 2100988) in space group Pca2_1."]}, "run_times": {"this_property": ["r²SCAN+SOC single point with band energies, 4 runs (28 atoms, 3×3×3 k-mesh): from 8 s (bands at 3 k-points) to 47 s (bands at 42 k-points) on 16 vCPUs (Intel Xeon), summing to 1.9 min.", "Gaussian-process model of a hybrid's correction to the bands, 3 runs: 1 to 2 s each on 4 vCPUs (AMD EPYC), summing to 4 s.", "HSE06+SOC single point with band energies, 4 runs (28 atoms, 3×3×3 k-mesh, light settings): from 2.7 min to 3.9 min (both of those: bands at 6 k-points) on 32 vCPUs (Intel Xeon), summing to 13 min.", "BoltzTraP2, band interpolation and Boltzmann transport (28 atoms, 28 bands, 24 irreducible k-points): 5 s on 4 vCPUs (AMD EPYC).", "BoltzTraP2, band interpolation and search for valleys (28 atoms, 28 bands, 24 irreducible k-points): 2 s on 4 vCPUs (AMD EPYC).", "Together these used 7.5 vCPU-hours."]}}